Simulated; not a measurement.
{"formula": "BeGeN2", "space_group": "Pna2_1", "property": "point defect", "of": {"defect": "Ge on Be's site"}, "method": {"name": "HSE06 supercell at one k-point, with the atoms held where r²SCAN left them after a search in PBEsol, and corrected for its size", "program": "VASP 6.6.1, with our DFT code for the band gap and the permittivities, and pydefect 0.10.1 for the correction", "known_error": "This sort of defect wasn't checked systematically, but donors' levels deeper than 0.1 eV were 0.3 eV from measured ones on average, and anion vacancies' 0.5 eV."}, "notes": ["Charges from +2 to 0 were calculated, in a supercell of 128 atoms whose images lie 11.3 Å apart. There, at one mean-value k-point, away from Γ, VASP relaxed nine defect structures with PBEsol, and then, with r²SCAN, the best at each charge that the defect held. A relaxation stops, often at its first step in the second functional, once it is predicted to gain under 4 meV more in the first or 8 meV in the second, and that gain is counted. One that runs out of steps may have up to 50 meV left. The size correction (after Kumagai and Oba) uses a static permittivity of 8.6 to 9.8 by axis.", "Only the nearest neighbours are listed, so longer bonds may be left out.", "The remaining notes are on the crystal's structure and ground state.", "The gap in r²SCAN is typically 20 to 30% too narrow, by our tests."], "caution": "Some of these results are doubtful; see the notes after them.", "values": {"host_band_gap_eV": 5.03, "stable_charges": [2, 0], "further_charges_may_be_stable": true, "transition_levels": [{"charges": "+2/0", "above_valence_band_eV": 3.79, "below_conduction_band_eV": 1.23}]}, "structure": {"cell": {"a": 5.144, "b": 5.906, "c": 4.838}, "sites": [["Be", "4a", 0.0803, 0.1251, 0], ["Ge", "4a", 0.09, 0.6246, -0.0002], ["N", "4a", 0.0739, 0.1171, 0.366], ["N", "4a", 0.0892, 0.6326, 0.3856]], "relaxed_in": "r²SCAN", "starting_structure": "a calculated one from the Materials Project"}, "ground_state": {"method": "r²SCAN", "program": "our DFT code", "energy_above_hull_meV_per_atom": 0, "magnetic_order": "none"}, "notes_on_the_results": {"notes": ["VASP then ran HSE06 on three of the defect's structures and on the perfect cell, with the atoms held. Those are the states that were stable in r²SCAN or might become so, and the hybrid hasn't tested any other charge. The valence-band top is the perfect cell's highest level, moved by r²SCAN's step from its k-point to the true top, and the gap of 5.0 eV is HSE06's by our DFT code.", "As the Fermi level rises through the gap, the defect's charge goes from +2 to 0. (+2/0) lies 3.79 eV above the valence-band top and 1.23 eV below the conduction-band bottom. It takes more than one electron at once (negative U), and there the charge +1 lies 0.12 eV higher. No negative state was found to be stable in the gap.", "Counting from the valence-band top, the study from r²SCAN's energies, in the same gap, has (+2/0) at 3.79 eV.", "At a charge of +2, it has 4 N at 1.84 Å, where Be had 4 N at 1.76 to 1.79 Å. At a charge of 0, it has 4 N at 1.91 to 2.08 Å, where Be had 4 N at 1.76 to 1.79 Å, and lies 0.4 Å off the site.", "No run was made at a negative charge, since the search stops where PBEsol shows no level of the defect's own for more electrons, so such a state isn't ruled out.", "HSE06 often makes so wide a gap too narrow, by a few tenths of an eV or, in the widest, by over 2 eV, so levels may lie further from one edge or both than is given, and one just inside the true gap may be missed."]}, "run_times": {"this_property": ["Our DFT code, r²SCAN single point (16 atoms, 72 k-points): 6 s on 4 vCPUs (AMD EPYC).", "Our DFT code, HSE06 single point (16 atoms, 36 k-points): 20 s on 16 vCPUs (AMD EPYC).", "Our DFT code, r²SCAN single point with band energies (16 atoms, 128 k-points, bands at 4 k-points): 9 s on 4 vCPUs (AMD EPYC).", "Our DFT code, r²SCAN DFPT Γ-point phonons, permittivity and Born charges with their ground state (16 atoms, 72 k-points, further k-points of its own for the field's response): 29 s on 16 vCPUs (AMD EPYC).", "pydefect, finite-size charge corrections, 8 runs: 2 to 3 s each on 4 vCPUs (AMD EPYC), summing to 23 s.", "Its runs, timed or not, include those on the perfect crystal, and the semilocal search for the defect's structures."]}}